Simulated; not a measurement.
{"formula": "HfS2", "space_group": "P6_3/mmc", "property": "point defect", "of": {"defect": "Zr on Hf's site"}, "method": {"name": "r²SCAN+rVV10 supercell at one k-point, searched from several starting structures in PBEsol, corrected for its size, and set against HSE06's band edges", "program": "VASP 6.6.1, with our DFT code for the band edges and the permittivity, and pydefect 0.10.1 for the correction", "known_error": "This sort of defect wasn't checked systematically, but donors' levels deeper than 0.1 eV were 0.4 eV from measured ones on average, and anion vacancies' 0.6 eV; formation energies were 0.5 eV off for Schottky and Frenkel pairs, nearly all in halides, and a like calculation of neutral oxygen vacancies was 0.8 eV off."}, "notes": ["Charges from +2 to −2 were calculated, in a supercell of 54 atoms whose images lie 10.9 Å apart. There, at one mean-value k-point, away from Γ, VASP relaxed 15 defect structures with PBEsol, and then, with r²SCAN+rVV10, the best at each charge that the defect held. A relaxation stops, often at its first step in the second functional, once it is predicted to gain under 4 meV more in the first or 8 meV in the second, and that gain is counted. One that runs out of steps may have up to 50 meV left. The size correction (after Kumagai and Oba) uses a static permittivity of 4 to 32 by axis.", "Where Zr has a partly filled d or f shell, its levels are less sure, since r²SCAN misplaces such a shell.", "An electron that might trap itself beside it wasn't sought. Only the nearest neighbours are listed, so longer bonds may be left out.", "The remaining notes are on the crystal's structure and ground state.", "The gap in r²SCAN+rVV10 is typically 20 to 30% too narrow, by our tests."], "caution": "The crystal's structure or ground state is in some doubt; see the notes after the results.", "structure": {"cell": {"a": 3.63, "c": 12.9}, "sites": [["Hf", "2a", 0, 0, 0], ["S", "4f", "1/3", "2/3", 0.1114]], "relaxed_in": "r²SCAN+rVV10", "starting_structure": "a calculated one from the Alexandria database"}, "values": {"host_band_gap_eV": 1.88, "stable_charges": [0], "transition_levels": [], "formation_energy_with_fermi_level_at_valence_band_top_eV": {"0": 0.27}, "formation_energy_with_fermi_level_in_mid_gap_eV": 0.27, "growth_for_these_energies": {"favours_the_defect": "most", "chemical_potentials_from_elements_at_0_K_eV": {"Zr": -2.31, "Hf": -2.11}, "in_equilibrium_with": ["solid Hf₂ZrS₆ from our own calculations"]}}, "ground_state": {"method": "r²SCAN+rVV10", "program": "our DFT code", "energy_above_hull_meV_per_atom": 26, "magnetic_order": "none"}, "notes_on_the_results": {"notes": ["Aligned by the mean electrostatic potential, HSE06's valence-band top lies 0.31 eV below r²SCAN+rVV10's, and its conduction-band bottom 0.19 eV above r²SCAN+rVV10's, whose gap is 1.37 eV with the supercell's settings. These values leave out spin–orbit coupling, which narrows the ground state's gap by 0.03 eV. Unless it is said below, a deep level stays put while those edges move, so its depth changes by that edge's shift.", "The defect is neutral at every Fermi level, with no level in the gap.", "At a charge of 0, it has 6 S at 2.56 Å, where Hf had 6 S at 2.54 Å.", "The remaining notes are on the crystal's structure and ground state.", "The crystal lies 26 meV per atom above another structure of this formula, in space group P-3m1."]}, "run_times": {"this_property": ["Our DFT code, r²SCAN single point, 2 runs (6 atoms): 3 s (98 k-points) and 3 s (300 k-points) on 4 vCPUs (AMD EPYC).", "Our DFT code, r²SCAN single point with band energies, 3 runs (6 atoms): from 4 s (98 k-points, bands at 35 k-points) to 8 s (192 k-points, bands at 4 k-points) on 4 vCPUs (AMD EPYC), summing to 17 s.", "Our DFT code, HSE06 single point with band energies (6 atoms, 192 k-points, bands at 1 k-point): 39 s on 16 vCPUs (AMD EPYC).", "Our DFT code, r²SCAN DFPT Γ-point phonons, permittivity and Born charges with their ground state (6 atoms, 192 k-points, 576-point k-mesh for the density and further k-points of its own for the field's response): 39 s on 16 vCPUs (AMD EPYC).", "pydefect, finite-size charge corrections, 15 runs: 2 to 3 s each on 4 vCPUs, summing to 38 s.", "Its runs, timed or not, include those on the perfect crystal, and any on an element, but not those behind its hull of competing phases."]}}